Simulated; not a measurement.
{"formula": "RbKMnSe2S", "space_group": "C2/m", "property": "relaxed structure and formation energy", "method": {"name": "r²SCAN+rVV10", "program": "dft"}, "notes": ["The hull is built from a list of measured and predicted phases of these elements, in the same method. Most of those were relaxed by a learned potential and then loosely by DFT, which in a few left the potential's cell as it was.", "In our tests the cohesive energies of 22 transition metals missed by 0.4 eV per atom on average, and a compound carries its elements' errors in proportion.", "A label such as Se1 counts that element's sites, in the structure's order.", "Our list of phases has no other structure of this formula, so none was compared.", "Its gap is called direct or indirect in the zone of the magnetic cell, which is twice as large as the crystal's primitive cell and folds its bands.", "Without a U, the gap in r²SCAN+rVV10 of a compound with moments on an open d shell can be several times too narrow.", "r²SCAN+rVV10 can choose the wrong magnetic order, or give one to a crystal that really has none."], "values": {"formation_energy_eV_per_atom": -1.046, "energy_above_hull_meV_per_atom": 117, "cohesive_energy_eV_per_atom": 3.33, "band_gap_eV": 0.38, "gap_is_direct": false, "least_direct_gap_eV": 0.4, "density_g_per_cm3": 3.45, "volume_Å3_per_atom": 29.64, "magnetic_order": "antiferromagnetic", "kind_of_order_is_decided_in_this_method": true, "net_moment_μB_per_formula_unit": 0.0, "dimensions_of_bonding": 3, "is_polar": false, "nearest_neighbours_Å": {"Mn–S": 2.21, "Mn–Se": 2.26, "K–Se": 3.22, "Rb–Se": 3.46}, "neighbours": {"Rb": "5 Se at 3.46 to 3.53 Å, 4 S (2 at 3.78 and 2 at 4.01 Å), 2 Mn at 3.93 and 3.96 Å and 1 K at 4.00 Å", "K": "5 Se at 3.22 to 3.42 Å and 2 S at 3.43 Å", "Mn": "2 S at 2.21 Å, 2 Se at 2.26 and 2.28 Å and 1 Mn at 2.95 Å [MnS₂Se₂ tetrahedron, angles 96 to 116°]", "Se1": "1 Mn at 2.26 Å, 3 K (1 at 3.29 and 2 at 3.42 Å) and 2 Rb at 3.48 and 3.53 Å", "Se2": "1 Mn at 2.28 Å, 2 K at 3.22 and 3.25 Å and 3 Rb (1 at 3.46 and 2 at 3.47 Å)", "S": "2 Mn at 2.21 Å (84° apart), 2 K at 3.43 Å and 4 Rb (2 at 3.78 and 2 at 4.01 Å)"}, "shortest_distances_of_other_pairs_Å": {"K–Mn": 3.89}, "lowest_mixture_of_other_formulas": [{"formula": "RbKSe3", "space_group": "Cmc2_1", "share_of_atoms": 0.417, "formation_energy_eV_per_atom": -0.965, "structure_is_from": "our own calculations"}, {"formula": "Rb2Mn3S4", "space_group": "Ibam", "share_of_atoms": 0.375, "formation_energy_eV_per_atom": -1.315, "structure_is_from": "the Materials Project"}, {"formula": "K2MnSe2", "space_group": "Ibam", "share_of_atoms": 0.208, "formation_energy_eV_per_atom": -1.286, "structure_is_from": "the Materials Project"}], "energy_above_that_mixture_meV_per_atom": 117}, "structure": {"cell": {"a": 12.907, "b": 6.78, "c": 9.5, "beta": 121.18}, "sites": [["Rb", "4i", 0.1989, 0, 0.832], ["K", "4i", 0.4135, 0, 0.6442], ["Mn", "4i", 0.1059, 0, 0.1695], ["Se", "4i", 0.1156, 0, 0.4144], ["Se", "4i", 0.3054, 0, 0.2498], ["S", "4g", 0, 0.2432, 0]], "relaxed_in": "r²SCAN+rVV10", "before_relaxation": {"source": "a calculated one from the Open Quantum Materials Database", "space_group": "P-1", "cell": {"a": 6.92, "b": 7.499, "c": 8.682, "alpha": 74.19, "beta": 68.1, "gamma": 65.16}, "sites": [["Rb", "2i", 0.1717, 0.4279, 0.1857], ["K", "2i", 0.4072, 0.8106, 0.3591], ["Mn", "2i", 0.1129, 0.9508, 0.8435], ["Se", "2i", 0.1253, 0.1645, 0.6027], ["Se", "2i", 0.3205, 0.6438, 0.768], ["S", "2i", 0.2275, 0.0259, 0.0121]]}}, "notes_on_the_results": {"notes": ["DFT reaches this structure both by itself and after a learned potential has taken the relaxation's first steps. No distortion of lower symmetry was looked for, except any that an order of spins or orbitals brings, so the crystal may be unstable against one.", "The crystal's relaxation began in space group P-1 with 12 atoms in the primitive cell, and ended within 0.03 Å of the higher symmetry of space group C2/m.", "Through its 2 Se and 2 S, Mn shares an edge with 1 Mn. That count leaves out Rb and K.", "The formation energy is relative to bcc Rb, bcc K, antiferromagnetic δ-Mn (lower in r²SCAN+rVV10 than its usual form), trigonal Se and orthorhombic S₈."], "on_the_method": {"known_error": "On compounds with a large volume per atom in our tests, it missed measured formation enthalpies by 0.06 eV per atom and volumes by 1.7% on average. Its competing phases and elements may have used any of our builds. Put on one zero, their energies agreed within 0.13 meV per atom in nine of ten, but about one magnetic run in fifty ended in another state."}}, "run_times": {"relaxation_and_ground_state": ["The learned potential PET-OMat, first guess at the structure, which DFT may not use (12 atoms): 9 s on 4 vCPUs (Intel Xeon).", "r²SCAN+rVV10 single point, 62 runs: from 5 s (12 atoms, 36 k-points, spin-polarised) to 1.8 min (48 atoms, 36 k-points, spin-polarised, light settings) on 16 vCPUs, summing to 35 min.", "r²SCAN+rVV10 relaxation, 27 runs: from 18 s (24 atoms, 30 k-points, spin-polarised, 6 steps) to 2.0 min (12 atoms, 120 k-points, spin-polarised, 8 steps) on 16 vCPUs, summing to 23 min.", "r²SCAN+rVV10 single point with band energies, 3 runs (24 atoms, 60 k-points, spin-polarised): from 25 s (bands at 30 k-points) to 2.3 min (bands at 114 k-points) on 16 vCPUs, summing to 4.3 min.", "Together these used 17 vCPU-hours."]}}